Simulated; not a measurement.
{"formula": "PbS", "space_group": "P6_3/mmc", "property": "electric field gradients and quadrupole couplings", "method": {"name": "r²SCAN+rVV10", "program": "dft", "known_error": "In our tests on 74 crystals, 83 quadrupole couplings of various elements lay typically 10% from the measured ones, and within 25% four times in five, though small ones can be far off."}, "notes": ["The gradients are for atoms at rest. Vzz is the tensor's principal value of largest size. A coupling is the size of eQVzz/h, for the isotope's tabulated quadrupole moment Q (Stone, IAEA, INDC(NDS)-0833, 2021).", "Spin–orbit coupling is left out, which can move the gradients at and beside Pb. In our tests it moved some heavy elements' by next to nothing, and Bi's in Bi₂Se₃ by over half.", "We haven't compared a gradient at Pb with measurement, so the known error doesn't cover it.", "The remaining notes are on the crystal's structure and ground state.", "Without spin–orbit coupling, the gap in r²SCAN+rVV10 of a compound of Pb, Bi or Po can be far wider than the real one, as it is in PbTe and Bi₂Te₃.", "With spin–orbit coupling a gap in r²SCAN+rVV10 is usually too narrow, so it needn't be nearer the real one than the gap without."], "structure": {"cell": {"a": 4.973, "c": 5.954}, "sites": [["Pb", "2c", "1/3", "2/3", 0.25], ["S", "2d", "1/3", "2/3", 0.75]], "relaxed_in": "r²SCAN+rVV10", "starting_structure": "a calculated one from the Alexandria database"}, "values": {"sites": {"Pb": {"Vzz_1e21_V_per_m2": 2.38, "asymmetry": 0.0}, "S": {"Vzz_1e21_V_per_m2": -0.84, "asymmetry": 0.0, "Vzz_axis": "along c (towards a neighbouring Pb)", "isotope": "33S", "quadrupole_coupling_size_MHz": 1.4, "highest_NQR_line_MHz": 0.702}}}, "ground_state": {"method": "r²SCAN+rVV10", "program": "dft", "energy_above_hull_meV_per_atom": 154, "magnetic_order": "none"}, "notes_on_the_results": {"notes": ["By Löwdin's projections, S's p orbital along the axis of Vzz holds 1.57 electrons, and the two across it 1.56 each on average. These counts move charge from anions to cations, so they compare only between sites with like neighbours, and to about 0.03 electron. In our tests an imbalance of under 0.2 electron followed the gradient poorly.", "The remaining notes are on the crystal's structure and ground state.", "The crystal lies 154 meV per atom above another structure of this formula, a measured one (COD 9013402) in space group Fm-3m."]}, "run_times": {"this_property": ["r²SCAN+rVV10 single point with electric field gradients (4 atoms, 448 k-points): 7 s on 4 vCPUs (AMD EPYC).", "r²SCAN+rVV10 single point (4 atoms, 448 k-points): 7 s on 4 vCPUs (AMD EPYC).", "Together these used 56 vCPU-seconds."]}}